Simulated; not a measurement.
{"formula": "CuZnF5", "space_group": "P2_1/c", "property": "Bader charges", "method": {"name": "r²SCAN, with Bader's analysis of the density", "program": "our DFT code", "known_error": "In our tests on over 100 crystals, our DFT code's and VASP's mean charges of an element differed by 0.01 e in the median, and by about 0.3 e at most, in perchlorates, where our DFT code's match a calculation with all the electrons."}, "notes": ["Sites are numbered by element in the order of the structure's list, and are given only where an element's atoms differ by 0.05 e or more.", "A Bader charge is not an oxidation state: in a salt it's usually smaller, and in an alloy it also counts how the atoms share the space.", "Our own script averages the atoms' charges, and gives any maximum of the density on a bond between two like atoms of a non-metal or metalloid to those atoms.", "The remaining notes are on the crystal's structure and ground state.", "r²SCAN can choose the wrong magnetic order, or give one to a crystal that really has none."], "caution": "The crystal's structure or ground state is in some doubt; see the notes after the results.", "structure": {"cell": {"a": 5.01, "b": 9.583, "c": 7.162, "beta": 110.31}, "sites": [["Cu", "4e", 0.089, 0.2446, 0.4035], ["Zn", "4e", 0.4827, 0.0088, 0.7409], ["F", "4e", 0.1327, 0.5873, 0.2008], ["F", "4e", 0.1133, 0.1935, 0.6612], ["F", "4e", 0.2391, 0.6491, 0.6446], ["F", "4e", 0.3327, 0.1044, 0.01], ["F", "4e", 0.4032, 0.1187, 0.4522]], "relaxed_in": "r²SCAN", "starting_structure": "a calculated one from the Materials Project"}, "values": {"mean_charges_e": {"Cu": 1.78, "Zn": 1.57, "F": -0.67}, "charges_of_unlike_sites_e": {"F1": -0.67, "F2": -0.64, "F3": -0.67, "F4": -0.68, "F5": -0.69}, "mean_basin_volumes_Å3": {"Cu": 6.9, "Zn": 9.0, "F": 12.9}}, "ground_state": {"method": "r²SCAN", "program": "our DFT code", "energy_above_hull_meV_per_atom": 42, "magnetic_order": "antiferromagnetic"}, "notes_on_the_results": {"notes": ["The remaining notes are on the crystal's structure and ground state.", "Without a U, the gap in r²SCAN of a compound with moments on an open d shell can be several times too narrow."]}, "run_times": {"this_property": ["Our DFT code, r²SCAN single point with Bader charges (28 atoms, 144 k-points, spin-polarised): 1.9 min on 16 vCPUs (AMD EPYC)."]}}